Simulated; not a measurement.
{"formula": "K2Pa2UTe6", "space_group": "C2/m", "property": "magnetic ground state among collinear orders", "method": {"name": "r²SCAN+rVV10", "program": "dft", "known_error": "On compounds of Ce, Yb and the actinides in our tests, it told rightly whether a magnet has a net moment or is an antiferromagnet in 29 of 41, and gave moments to 30 of 43 that have no magnetic order. Its competing phases and elements may have used any of our builds. Put on one zero, their energies agreed within 0.13 meV per atom in nine of ten, but about one magnetic run in fifty ended in another state."}, "notes": ["The moments are spins alone, and a site's is that within a sphere whose radius is about 0.4 of its atom's shortest bond.", "A label such as Te1 counts that element's sites, in the structure's order.", "The values with spin–orbit coupling rest on a further run, with no atom moved and the spins started along c. All the others leave it out. A small change in an actinide's spin doesn't show that the coupling matters little.", "The polarisation is averaged over about 0.1 eV.", "Few compounds of Pa have been made, so a missing competing phase is likelier than usual.", "A partly filled 5f shell has several states in r²SCAN, and a calculation can end in one that is up to 0.1 eV per atom above the lowest, with another gap and another ranking of the magnetic orders. In our tests, r²SCAN's volumes for metals with moments on uranium, plutonium or americium ran from 6% too small to 15% too large.", "The moments on protactinium and uranium are the spins alone, without the orbital moment, which opposes the spin and is usually as large or larger. The real moments on protactinium and uranium, and their order, may be quite different, and in many such metals they vanish.", "r²SCAN+rVV10 can give a metal moments that are too large, or that the real one lacks, and can choose the wrong order."], "caution": "Some of these results are doubtful; see the notes after them.", "structure": {"cell": {"a": 7.715, "b": 13.122, "c": 8.687, "beta": 106.46}, "sites": [["K", "4g", 0, 0.1661, 0], ["Pa", "4h", 0, 0.334, 0.5], ["U", "2c", 0, 0, 0.5], ["Te", "4i", 0.2663, 0, 0.2821], ["Te", "8j", 0.2426, 0.1672, 0.7171]], "relaxed_in": "r²SCAN+rVV10", "starting_structure": "a calculated one from the Alexandria database"}, "values": {"magnetic_order": "ferromagnetic", "kind_of_order_is_decided_in_this_method": false, "net_moment_μB_per_formula_unit": 6.0, "magnetisation_T": 0.17, "site_moments_μB": {"Pa": 1.28, "U": 2.7, "Te1": -0.05, "Te2": -0.05}, "spin_polarisation_at_fermi_level_percent": 100, "whole_band_gap_of_the_insulating_spin_eV": 1.92, "with_spin_orbit": {"sizes_of_spin_moments_μB": {"Pa": 1.16, "U": 2.57}, "net_spin_moment_μB_per_formula_unit": 5.73}, "without_it_on_the_same_k_points": {"sizes_of_spin_moments_μB": {"Pa": 1.28, "U": 2.7}, "net_spin_moment_μB_per_formula_unit": 6.0}, "list_of_orders": [{"order": "parallel spins with another filling of the orbitals", "energy_meV_per_magnetic_atom": -21}, {"order": "parallel spins", "energy_meV_per_magnetic_atom": 0}, {"order": "spins opposed in none of the Pa–Pa pairs at 4.39 Å, none of the Pa–U pairs at 4.45 Å and all of the Pa–Pa pairs at 8.66 Å", "energy_meV_per_magnetic_atom": 1.2}, {"order": "spins opposed in all of the Pa–Pa pairs at 4.39 Å, half of the Pa–U pairs at 4.45 Å and all of the Pa–Pa pairs at 8.66 Å", "energy_meV_per_magnetic_atom": 13.2}, {"order": "Pa opposed to U (spins opposed in none of the Pa–Pa pairs at 4.39 Å, all of the Pa–U pairs at 4.45 Å and none of the Pa–Pa pairs at 8.66 Å)", "energy_meV_per_magnetic_atom": 51}]}, "ground_state": {"method": "r²SCAN+rVV10", "program": "dft", "energy_above_hull_meV_per_atom": 39}, "notes_on_the_results": {"notes": ["By their coarse meshes of k-points, the list's energies can be several meV off.", "The magnetic order is undecided, since the lowest states are too close to rank with confidence. One of them has opposed spins and no net moment, and the values are for another.", "This is the lowest state found from 15 collinear starts. The list's distances and energies, per Pa or U atom, are from rougher runs with fewer k-points, on the structure to which parallel spins first relaxed. With the two compared states relaxed and with the full k-points, the best other state lies 0.4 meV per Pa or U atom higher. The list leaves out further states, from +7.2 up.", "It is a half-metal, with its gap in the minority spin. DFT can miss strong correlation in the 5f bands of protactinium and uranium, so the real states at the Fermi level may be quite different.", "Spin–orbit coupling takes the ground state's density of states at the Fermi level from 0.51 to 0.61 per eV per atom."]}}